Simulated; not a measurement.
{"film": "amorphous InGaZnO₄ of low density (4.75 g/cm³)", "defect": "an oxygen vacancy", "method": "Plane-wave PAW DFT in VASP 6.6.1, with the potentials In_d, Ga_d_GW, Zn, O and H, at 450 eV, in a periodic amorphous cell of about 72 metal atoms, made self-consistent at the one k-point (¼, ¼, ¼). Each run begins with a rough one in PBEsol, which in a charged cell gives a BRMIX warning, as it starts from neutral atoms. Every run is a single point at a structure that r²SCAN relaxed in our DFT code, in a cell that a learned potential had quenched. A defect's structure is a minimum from a search about one site. It needn't be the lowest there, nor its charge the stable one. The cell has one defect for about 100 O, and a uniform background cancels any charge. Its O are matched to the perfect film's by the least movement, which also names any vacant site, and a distance from the defect is from the nearest of that site and its H. r²SCAN and LAK are meta-GGAs, and HSE06 is a screened hybrid. A shift is a core electron's binding energy, as XPS sees it, less its element's mean in the perfect cell. An initial-state shift has no hole, and is that of the depth of r²SCAN's 1s level, for the metals too. A shift with the hole comes from the cost in total energy of taking an electron from one atom's O 1s, In 3d, Ga 2p or Zn 2p shell and out of the cell, while the valence electrons relax, without spin, and the atoms and the other core electrons are held. That cost less the 1s level's depth is set against its mean over eight O, or two atoms of that metal, drawn at random from the perfect cell, and the difference is added to the initial-state shift. A defect's cell is aligned with the perfect one on the levels of the half of the atoms that lie furthest from the defect. The atoms described are any hydroxyl's O, the nearest metal to any H on metal and, where electrons are trapped, the nearby metal or pair of metals whose spheres gain most s electrons in r²SCAN. Beside an H, those must also match the metals that hold the electrons in our DFT code. If that leaves no O or no metal, the most changed one is added, which is that within 4 Å whose 1s level the defect moves most, up or down. In, Ga and Zn count as bonded to O within 2.65, 2.35 and 2.5 Å, and to H within 2.45, 2.2 and 2.25, and H to O within 1.3.", "film's_making": "The film is modelled by 8 cubic, periodic and stoichiometric cells of 168 atoms, with no surface and no hydrogen of their own. A learned potential cooled each from a melt, at 10 K/ps from 1,900 to 700 K, in a swollen box that it then released, which left it less dense, with wider voids. r²SCAN relaxed the cells to zero pressure, though a cube keeps a shear stress of about 1 GPa, and aged them: it put a vacancy (neutral, and +2) or a proton at each O, or a hydride beside each metal atom, relaxed, undid that and relaxed again, and kept any form that was over 0.04 eV lower with no O–O or metal–metal bond. A wider search can still find lower ones. A sputtered or ALD film isn't made so, and its structure may differ.", "known_errors": "An initial-state shift can have the wrong sign beside a defect: in our first 450 or so defects, r²SCAN's hole added 0.4 to 1.0 eV at a hydroxyl, and took 0.3 to 1.0 eV from a metal with trapped electrons, 0.2 ± 0.1 from a hydride's metal and 0.1 ± 0.2 from an O beside a vacancy. Beside a charged defect that was alone, with no free carriers, the shifts would be roughly 0.2 eV higher for each positive charge and lower for each negative one, which can be 100% of them, and that isn't added. The few drawn atoms leave the zero of the shifts with a hole unsure by about 0.04 eV, or 8% of a shift of 0.5 eV. In five defects' cells, a cutoff of 600 eV or four k-points moved r²SCAN's shifts by at most 0.01 eV, or 2% of their mean size. Between gases, such shifts were within about 5% of those of PySCF with all electrons, though each metal had only two or three gases. No larger cell was tried, and no second code has repeated a film.", "lab_check": "Against hydroxyls' measured O 1s shifts in eight crystalline hydroxides and oxyhydroxides, r²SCAN's were 14% (0.16 eV) off on average, mostly too small, which passes our bar of 25%. LAK's and HSE06's were 12% off. In amorphous InGaZnO₄, ZnGa₂O₄ and ZnAl₂O₄, seven separations of O 1s from a metal's line, less the same in that metal's own oxide, were 92% (0.23 eV) off in r²SCAN, which misses that bar, though the sources themselves scatter by 0.1 to 0.3 eV. The shifts of metal–metal bonds in GaSe and InSe had the right sign and were 33% too small, but are too few for a test. No shift at a vacancy or a hydride was checked.", "series": "XPS shifts: oxygen vacancies in amorphous InGaZnO₄ of low density (4.75 g/cm³)", "cell": {"name": "cell 1, site 100", "atoms_with_no_defect": "In24 Ga24 Zn24 O96", "side_Å": 13.92, "film's_density_g/cm³": 4.75}, "charge": "0", "metals_about_the_vacant_site_in_the_perfect_film": "InGaZn2", "atoms_within_4_Å_of_the_defect_or_described_below,_by_their_numbers_in_this_cell,_xyz_in_Å": "the vacant site: 0.00 0.00 0.00; O 113: 1.75 -0.70 -0.18; Zn 67: 0.00 1.46 1.46; Ga 26: 0.59 -2.11 -0.14; In 8: 1.42 1.07 -1.42; Zn 53: -0.91 0.28 -2.15; O 79: -1.19 -2.29 -0.59; O 155: 1.58 2.12 0.46; O 105: 0.89 0.01 2.55; O 137: -1.94 1.56 1.63; Zn 58: 2.27 -1.04 1.64; O 151: 0.68 -2.54 1.69; O 93: -2.55 1.12 -1.58; O 156: -1.91 -1.15 2.50; O 164: -0.61 -1.28 -3.14; Ga 46: -0.17 -1.51 3.17; In 4: -2.71 -2.21 0.84; O 90: 1.26 -3.02 -1.64; In 16: -3.68 1.43 0.34; O 96: -3.89 -0.78 0.00", "atoms": [{"line": "O 1s of atom 79", "is": "the most changed O within 4 Å", "neighbours_(and_how_many_O_each_metal_has)": "Ga at 1.84 Å (4 O), In at 2.10 Å (4 O), In at 2.15 Å (6 O)", "from_the_defect_Å": 2.65, "in_the_perfect_film": "Ga at 2.03 Å (5 O), In at 2.09 Å (5 O), In at 2.16 Å (4 O), Zn at 2.21 Å (4 O)", "moved_from_there_Å": 0.32, "initial-state_shift_in_r²SCAN_eV": 0.12, "of_which_the_change_from_the_perfect_film_eV": -0.45, "shift_with_the_hole_eV": {"r²SCAN": 0.09, "LAK": 0.12, "HSE06": 0.1}}, {"line": "In 3d of atom 8", "is": "a metal with a share of the trapped electrons", "neighbours": "O at 2.14, 2.16 and 2.19 Å; nearest metal Zn at 2.57 Å", "from_the_defect_Å": 2.28, "in_the_perfect_film": "O at 2.10, 2.10, 2.14, 2.17 and 2.26 Å; nearest metal Ga at 3.03 Å", "moved_from_there_Å": 0.59, "s_electrons_gained_in_r²SCAN": 0.21, "initial-state_shift_in_r²SCAN_eV": -0.08, "of_which_the_change_from_the_perfect_film_eV": -0.19, "shift_with_the_hole_eV": {"r²SCAN": -0.6, "LAK": -0.57, "HSE06": -0.65}}, {"line": "Zn 2p of atom 53", "is": "a metal with a share of the trapped electrons", "neighbours": "O at 1.87 and 1.93 Å; nearest metal In at 2.57 Å", "from_the_defect_Å": 2.35, "in_the_perfect_film": "O at 1.89, 1.94, 1.95 and 2.21 Å; nearest metal Ga at 2.89 Å", "moved_from_there_Å": 0.69, "s_electrons_gained_in_r²SCAN": 0.09, "initial-state_shift_in_r²SCAN_eV": 0.8, "of_which_the_change_from_the_perfect_film_eV": 0.53, "shift_with_the_hole_eV": {"r²SCAN": 0.05, "LAK": 0.0, "HSE06": 0.03}}], "other_atoms_within_4_Å": {"columns": "the atom (and its neighbours), its distance from the defect in Å, its initial-state shift in r²SCAN, and the change in that from the perfect film, in eV", "rows": ["O 113 (InGaZn, was In2GaZn) 1.90 -0.48 -0.41", "Zn 67 (4 O, was 5 O) 2.07 0.25 0.68", "Ga 26 (4 O, was 5 O) 2.20 0.07 -0.26", "O 155 (In2GaZn) 2.68 -0.04 0.21", "O 105 (InGaZn2) 2.70 0.15 0.08", "O 137 (InGaZn, was In2GaZn) 2.98 0.03 0.13", "Zn 58 (4 O) 2.99 0.40 -0.20", "O 151 (InGa2Zn) 3.13 0.10 -0.20", "O 93 (InGaZn2) 3.20 0.20 -0.13", "O 156 (InGa2) 3.34 0.32 -0.06", "O 164 (InGaZn) 3.45 -0.51 -0.36", "Ga 46 (5 O) 3.51 -0.10 0.01", "In 4 (4 O) 3.60 0.29 -0.19", "O 90 (InGa3) 3.66 0.44 -0.34", "In 16 (6 O) 3.96 0.22 0.02", "O 96 (In2Zn) 3.97 -0.10 0.00"]}, "initial-state_shifts_in_r²SCAN_of_the_cell's_95_O": {"mean_change_from_the_perfect_film_of_the_11_within_4_Å_eV": -0.14, "greatest_eV": {"here": 1.31, "at_the_same_sites_in_the_perfect_film": 1.22}, "number_over_+0.8_eV": {"here": 5, "at_the_same_sites_in_the_perfect_film": 2}}, "mean_seconds_for_one_hole_on_16_vCPUs,_with_the_last_two_starting_from_r²SCAN's_orbitals": {"the start in PBEsol": 284, "r²SCAN": 449, "LAK": 485, "HSE06": 2370}, "run_times": ["r²SCAN ground state, with core levels and field gradients, in VASP, 2 runs (167 to 168 atoms): 685 to 1,046 s each on 16 vCPUs (AMD EPYC, Intel Xeon).", "single points with a core hole in r²SCAN, then LAK, then HSE06, in VASP, 3 runs (167 atoms): 3,472 to 3,770 s each on 16 vCPUs (Intel Xeon).", "LAK ground state, with core levels and field gradients, in VASP (167 atoms): 785 s on 16 vCPUs (Intel Xeon).", "HSE06 ground state, with core levels and field gradients, in VASP (167 atoms): 2,868 s on 16 vCPUs (AMD EPYC)."]}